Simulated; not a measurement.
{"title": "First ligand exchange, on hydroxylated α-Al₂O₃(0001), with 15.3 bridging OH per nm²: B(OEt)₃ binds at O–H and loses OEt as EtOH", "sort": "first ligand exchange", "process": "Steps of this sort occur in a precursor's half-cycle of atomic layer deposition. These molecules and this surface are one of many combinations that were calculated for comparison, and need not be a working process.", "equation": "O–H* + B(OEt)₃ → O–B(OEt)₂* + EtOH", "notation": "A star marks what is bound to the surface. OEt is ethoxo.", "surface": "hydroxylated α-Al₂O₃(0001), with 15.3 bridging OH per nm²", "molecules": ["B(OEt)₃, triethoxyborane (TEB)", "EtOH, ethanol"], "series": [{"series": "on several surfaces: B(OEt)₃ binds at X–H and loses OEt as EtOH", "what_changes": "the surface", "here": "hydroxylated α-Al₂O₃(0001), with 15.3 bridging OH per nm²"}, {"series": "on hydroxylated α-Al₂O₃(0001), with 15.3 bridging OH per nm²: M(OEt)₃ binds at O–H and loses OEt as EtOH", "what_changes": "the central atom M", "here": "B"}, {"series": "on hydroxylated α-Al₂O₃(0001), with 15.3 bridging OH per nm²: BL₃ binds at O–H and loses L as HL", "what_changes": "the ligand L", "here": "OEt"}], "method": {"slab": "The slab was cut from the bulk crystal, with 4 Al–O₃–Al layers, of which the lowest is held. Each outer Al was replaced by three H. Its back is bare and relaxed. The cell has r²SCAN+rVV10's own lattice constants. For this record DFT relaxed all but the 35 held atoms of the slab's 154 (Al₄₉H₂₁O₈₄), in a periodic cell of 12.58 by 12.58 Å at 120° (1.37 nm²) that is 25 Å high. Any DFT that went into making the slab beforehand, as for its lattice constants, was done in our DFT code, another plane-wave PAW code.", "dft": "Plane-wave PAW DFT in VASP 6.6.1, with a cutoff of 500 eV, the Γ point alone, Gaussian smearing of 0.01 eV and a dipole correction. Each gas is one molecule in a box, at the same cutoff. The PAW datasets are VASP's Al, B_GW, C_GW_new, H_GW and O_GW_new, whose projectors are applied in real space on slabs. Structures were converged on r²SCAN+rVV10's own forces, to 0.03 eV/Å unless a doubt says otherwise, by our optimiser, in which a learned potential only chooses the next point. Each energy is then a single point from a fresh start, with its total moment held at a whole number. Where a closed shell on a slab had orbitals that polarise easily, or a narrow gap, a start with opposed moments was tried too, and a triplet if that won, if the gap was narrow or, in r²SCAN+rVV10, if one atom had filled and empty levels close together. A molecule with a small gap was tried at other total moments. Other methods began from r²SCAN+rVV10's moments, and on a slab kept an open shell's total. The lowest state is given, and that search can miss a lower one. The values in HSE06-D3(BJ), rev-vdW-DF2 and RPBE are such single points on r²SCAN+rVV10's structures, and not those methods' own minima or saddles. RPBE has no dispersion term, so can put a state that dispersion binds, as it does a large adsorbed molecule, far too high. Short launches in RPBE start each run, seed its spins, and print the charges of r²SCAN+rVV10's orbitals, which they then hold still. Their energies and forces, of which VASP can warn, aren't used.", "search": "Paths were searched with the potential PET-MAD (PET-MAD-S 1.6, learned from r²SCAN without spin), with D3(BJ) added. From 18 choices of reacting atoms it relaxed 318 poses with the bonds half made, tried to climb from 36 of them to saddles, and drove the bonds from 20 other starts, and found 24 paths, repeats included. The choices were of these sorts: at an OH bonded to two Al, with that group's own hydrogen; at an OH bonded to two Al, with the proton of a neighbour, an OH bonded to two Al. A second learned potential made 192 further searches for saddles and relaxed 200 poses of the adsorbed gas. 3 of the lowest paths were then tried in DFT. The record gives one that runs downhill from the gas if there is one, and otherwise the lowest, preferring those without side reactions. Each saddle has a negative curvature in DFT, and was followed down on both sides. A lower path, or another reaction altogether, may exist. Any barrier between the gas and the path's start wasn't searched for in DFT.", "zero_point_terms": "They are harmonic, from the vibrations of 15 atoms at and around the reacting bonds, with all the others held. Each is for r²SCAN+rVV10's own states, and needn't suit a method whose value is between others. None is given for a value whose free molecule isn't wholly among those atoms. DFT's are from central differences of 0.03 Å, which soften the turning of an X–H, so that a free H₂'s or HF's reads up to about 200i cm⁻¹. "}, "known_errors": ["This sort of step missed our check against measurements. Against 4 measured apparent activation energies, of silanes with silica's OH and of water with Al–CH₃, with zero-point terms added, r²SCAN+rVV10 was off by 0.27 eV on average (31% of their mean size), and too low in 2. On the same structures the error was 0.26 eV (30%) in HSE06-D3(BJ), 0.28 eV (33%) in rev-vdW-DF2, 0.48 eV (56%) in RPBE. Of 5 differences over 0.3 eV between those cases, r²SCAN+rVV10 had the right sign in 3, and was off by 0.45 eV (55%) on average. One reference was measured in supercritical CO₂, and one is our slope through two measured rates. No barrier of a metal precursor, or on a nitride, was checked. As a rough test of energies, one molecule's ligand exchanges in r²SCAN+rVV10 released this share of a whole cycle's measured heat, which includes the film's condensation: 72% for Al₂O₃. These checks, and any counts of repeated searches, are from calculations in our DFT code, another code. On our DFT code's structures for 81 cases, VASP's barriers and energies differed from that code's by a mean 0.016 eV in r²SCAN+rVV10 (1.4% of their mean size), by 0.009 eV or less in HSE06-D3(BJ) and RPBE (under 1%), and by 0.031 eV in rev-vdW-DF2 (3%). In the 38 quickest of 64 cases that were repeated whole, r²SCAN+rVV10's values differed by a median 0.013 eV (1%). But three of those searches ended with another path or site, and had values up to fourfold, or 1.5 eV, apart.", "In 97 random steps of this kind, searched with one potential, a second search with twice the tries found a path more than 0.1 eV lower, or one with no barrier, in 16, where barriers averaged 0.9 eV. Three slower ones hadn't ended, and neither search can find a mechanism that wasn't among its routes.", "In our DFT code, a finer k-mesh moved barriers and reaction energies by under 0.01 eV on average (under 1%), and by 0.17 eV at most.", "Energies are electronic ones, extrapolated to no smearing, with no zero-point, thermal or entropy terms and no spin–orbit coupling. They hold for this slab and coverage, and the slab's size wasn't varied for this case."], "reacting_bonds": {"site_and_mechanism": "at an OH bonded to two Al, with the proton of a neighbour, an OH bonded to two Al", "bonds_to_form": ["H144–O158", "B155–O128"], "bonds_to_break": ["O124–H144"], "pairs_that_the_search_drew_together": ["H151–O124"], "bonds_free_to_break_or_stay": ["B155–O158", "O128–H151"]}, "outcome": "One saddle was found on the path. The path's largest rise is from the path's end to the products apart.", "values": [{"quantity": "barrier", "definition": "The energy of the saddle less that of the adsorbed complex. The path itself starts 0.11 eV above the latter, and no barrier between those two was calculated.", "eV": {"r²SCAN+rVV10": 0.59, "HSE06-D3(BJ)": 0.59, "rev-vdW-DF2": 0.46, "RPBE": 0.99}, "agreement": "The slab's 3 methods with dispersion span 0.13 eV, or 22% of r²SCAN+rVV10's value.", "zero_point_term_to_add_eV": {"r²SCAN+rVV10": -0.15}}, {"quantity": "saddle's energy from the gas", "definition": "The energy of the saddle less that of the reactants apart. It's negative where the saddle lies below the gas's level.", "eV": {"r²SCAN+rVV10": -0.45, "HSE06-D3(BJ)": -0.46, "rev-vdW-DF2": -0.47, "RPBE": 1.4}, "agreement": "The slab's 3 methods with dispersion agree on the sign, and span 0.02 eV, or 4% of r²SCAN+rVV10's value. RPBE, without dispersion, has the opposite sign to r²SCAN+rVV10."}, {"quantity": "reverse barrier", "definition": "The energy of the saddle less that of the path's end.", "eV": {"r²SCAN+rVV10": 0.62, "HSE06-D3(BJ)": 0.64, "rev-vdW-DF2": 0.51, "RPBE": 0.9}, "agreement": "The slab's 3 methods with dispersion span 0.13 eV, or 21% of r²SCAN+rVV10's value.", "zero_point_term_to_add_eV": {"r²SCAN+rVV10": -0.13}}, {"quantity": "largest rise", "definition": "Each method's own largest rise from one state to a later one, between the reactants and the products, among the states that it calculated. In r²SCAN+rVV10 it's from the path's end to the products apart.", "eV": {"r²SCAN+rVV10": 0.85, "HSE06-D3(BJ)": 0.81, "rev-vdW-DF2": 0.79, "RPBE": 1.4}, "agreement": "The slab's 3 methods with dispersion span 0.06 eV, or 7% of r²SCAN+rVV10's value."}, {"quantity": "adsorption energy", "definition": "The energy of the adsorbed complex less that of the reactants apart. It's negative where the gas binds, before it reacts. Only places near the reacting sites were searched.", "eV": {"r²SCAN+rVV10": -1.04, "HSE06-D3(BJ)": -1.05, "rev-vdW-DF2": -0.92, "RPBE": 0.4}, "agreement": "The slab's 3 methods with dispersion agree on the sign, and span 0.13 eV, or 12% of r²SCAN+rVV10's value. RPBE, without dispersion, has the opposite sign to r²SCAN+rVV10."}, {"quantity": "reaction energy", "definition": "The energy of the products apart less that of the reactants apart. It's negative where the step releases energy. The surface after was relaxed from this path's end, and may not be in its lowest form.", "eV": {"r²SCAN+rVV10": -0.23, "HSE06-D3(BJ)": -0.29, "rev-vdW-DF2": -0.19, "RPBE": 0.55}, "agreement": "The slab's 3 methods with dispersion agree on the sign, and span 0.10 eV, or 43% of r²SCAN+rVV10's value. RPBE, without dispersion, has the opposite sign to r²SCAN+rVV10."}, {"quantity": "reaction energy before anything leaves", "definition": "The energy of the path's end less that of the reactants apart.", "eV": {"r²SCAN+rVV10": -1.07, "HSE06-D3(BJ)": -1.1, "rev-vdW-DF2": -0.98, "RPBE": 0.5}, "agreement": "The slab's 3 methods with dispersion agree on the sign, and span 0.12 eV, or 11% of r²SCAN+rVV10's value. RPBE, without dispersion, has the opposite sign to r²SCAN+rVV10."}, {"quantity": "desorption energy of what leaves", "definition": "The energy of the products apart less that of the path's end. It includes the surface's relaxation afterwards, and no barrier to it was searched for.", "eV": {"r²SCAN+rVV10": 0.85, "HSE06-D3(BJ)": 0.81, "rev-vdW-DF2": 0.79, "RPBE": 0.04}, "agreement": "The slab's 3 methods with dispersion agree on the sign, and span 0.06 eV, or 7% of r²SCAN+rVV10's value. RPBE, without dispersion, has the same sign as r²SCAN+rVV10."}], "rate_constants": {"about": "log₁₀ of rates in s⁻¹ over one saddle at one site, by harmonic transition-state theory. Each takes its method's energies, and r²SCAN+rVV10's quantum vibrations of the atoms that the zero-point terms cover, with those under 50 cm⁻¹ raised to that. The spread is that of the methods with dispersion. It isn't the whole error, since tunnelling, other paths, anharmonic motion and the other atoms' entropy are left out. None is given where a barrier is too low for the theory, or from a molecule that the method binds by under 3kT. They haven't been checked against measurements, and aren't rates of growth or etching.", "tables": [{"of": "From the adsorbed complex over the saddle. The molecule can desorb instead, so this doesn't rank gases by how readily they react. The products lie above this saddle, so the whole step can be far slower.", "rates": [{"celsius": 100, "log10_per_second": {"r²SCAN+rVV10": 6.7, "HSE06-D3(BJ)": 6.7, "rev-vdW-DF2": 8.5, "RPBE": null}, "spread_in_decades": 1.8}, {"celsius": 200, "log10_per_second": {"r²SCAN+rVV10": 8.0, "HSE06-D3(BJ)": 7.9, "rev-vdW-DF2": 9.4, "RPBE": null}, "spread_in_decades": 1.5}, {"celsius": 300, "log10_per_second": {"r²SCAN+rVV10": 8.8, "HSE06-D3(BJ)": 8.7, "rev-vdW-DF2": 10.0, "RPBE": null}, "spread_in_decades": 1.3}, {"celsius": 400, "log10_per_second": {"r²SCAN+rVV10": 9.4, "HSE06-D3(BJ)": 9.3, "rev-vdW-DF2": 10.4, "RPBE": null}, "spread_in_decades": 1.1}]}, {"of": "Backwards from the path's end over the saddle. The molecule can desorb instead, so this doesn't rank gases by how readily they react.", "rates": [{"celsius": 100, "log10_per_second": {"r²SCAN+rVV10": 5.7, "HSE06-D3(BJ)": 5.4, "rev-vdW-DF2": 7.2, "RPBE": null}, "spread_in_decades": 1.8}, {"celsius": 200, "log10_per_second": {"r²SCAN+rVV10": 7.1, "HSE06-D3(BJ)": 6.9, "rev-vdW-DF2": 8.2, "RPBE": null}, "spread_in_decades": 1.3}, {"celsius": 300, "log10_per_second": {"r²SCAN+rVV10": 8.0, "HSE06-D3(BJ)": 7.8, "rev-vdW-DF2": 9.0, "RPBE": null}, "spread_in_decades": 1.2}, {"celsius": 400, "log10_per_second": {"r²SCAN+rVV10": 8.7, "HSE06-D3(BJ)": 8.5, "rev-vdW-DF2": 9.5, "RPBE": null}, "spread_in_decades": 1.0}]}]}, "notes": ["A separate search over sites and conformers found no product of this equation alone that lies more than 0.05 eV below this path's.", "DFT's first path began with a bond already parted or formed, and the way there raised its top to +0.43 eV from the reactants apart in r²SCAN+rVV10. It then tried the proposed paths that start whole and whose saddles lay below that. This record gives the second path. The first's last energy is -0.07 eV.", "HSE06-D3(BJ)'s exact exchange is on VASP's coarser grid (PRECFOCK = Fast). "], "states": {"about": "All of these are r²SCAN+rVV10's, unless a key names another method. An atom's number is its place in the cell, and a bonded neighbour is any atom within about 1.3 times the sum of the covalent radii, which at a saddle can be a mere contact. Energies count from the surface before the step, with any arriving gas far away. An imaginary wavenumber is from DFT's curvature along a direction that the optimiser's model gave, so its size is roughly a lower limit. Stiff vibrations are the harmonic ones above 1300 cm⁻¹, of the atoms around the reacting bonds alone. A slab's gap and edges are those of the whole thin slab at its k-points, surface states and underside included, so they aren't the material's own. Where a molecule has no bound empty level, its LUMO is a state of its box. The dipole is the whole cell's, and is positive where its positive end is on top. Bader's charges are from VASP's smooth valence density, in basins that critic2 found, and in tests lay up to 0.23 e from those of our DFT code (about 6% of Si's, and 10% of H's). ", "in_order": [{"state": "the surface before the step", "is": "a minimum", "lengths_Å": {"O124–H144": 0.96, "H151–O124": 2.08, "O128–H151": 0.97}, "stiff_vibrations_per_cm": [3583, 3870], "bonded_neighbours_Å": {"O124": "H144 0.96, Al110 1.82, Al103 1.93", "O128": "H151 0.97, Al109 1.82, Al100 1.92", "H144": "O124 0.96", "H151": "O128 0.97"}, "bader_charges_e": {"O124": -1.47, "O128": -1.53, "H144": 0.63, "H151": 0.68}, "gap_eV": {"r²SCAN+rVV10": 4.97, "HSE06-D3(BJ)": 5.65}, "band_edges_from_the_vacuum_eV": {"r²SCAN+rVV10": {"highest_filled": -5.57, "lowest_empty": -0.6}, "HSE06-D3(BJ)": {"highest_filled": -6.32, "lowest_empty": -0.67}}, "dipole_e_Å": 0.85}, {"state": "the arriving gas", "is": "a molecule of BC₆H₁₅O₃", "lengths_Å": {"B155–O158": 1.37}, "stiff_vibrations_per_cm": [1349, 1386, 1424, 1502, 3027, 3072], "bonded_neighbours_Å": {"B155": "O174 1.37, O166 1.37, O158 1.37", "O158": "B155 1.37, C157 1.43"}, "bader_charges_e": {"B155": 2.36, "O158": -1.38}, "homo_lumo_gap_eV": {"r²SCAN+rVV10": 6.65, "HSE06-D3(BJ)": 7.22}}, {"state": "the adsorbed complex", "is": "a minimum off the path, the lowest that was found with the gas whole, which may lie at another site", "energy_eV": -1.04, "lengths_Å": {"B155–O158": 1.37, "O174–H135": 2.04, "O158–H144": 2.08}, "stiff_vibrations_per_cm": [1337, 1373, 1425, 1521, 3018, 3073, 3576, 3769], "bonded_neighbours_Å": {"H135": "O114 0.97", "H144": "O124 0.96", "B155": "O166 1.36, O158 1.37, O174 1.37", "O158": "B155 1.37, C157 1.44", "O174": "B155 1.37, C173 1.44"}, "bader_charges_e": {"H135": 0.65, "H144": 0.67, "B155": 2.37, "O158": -1.38, "O174": -1.37, "sum over the atoms from the gas": 0.0}, "gap_eV": {"r²SCAN+rVV10": 4.92, "HSE06-D3(BJ)": 5.51}, "dipole_e_Å": 0.93}, {"state": "the path's start", "is": "a minimum", "energy_eV": -0.93, "lengths_Å": {"H144–O158": 1.9, "B155–O128": 1.58, "O124–H144": 0.97, "H151–O124": 2.15, "B155–O158": 1.45, "O128–H151": 0.99}}, {"state": "the saddle", "is": "a saddle", "energy_eV": -0.45, "lengths_Å": {"H144–O158": 1.79, "B155–O128": 1.52, "O124–H144": 0.98, "H151–O124": 1.17, "B155–O158": 1.48, "O128–H151": 1.34}, "angles_deg": {"O124–H144–O158": 132, "B155–O158–H144": 109, "O158–B155–O128": 110, "H151–O128–B155": 101}, "imaginary_wavenumber_per_cm": 754, "stiff_vibrations_per_cm": [1373, 1382, 1517, 1756, 2938, 2958, 3430], "bonded_neighbours_Å": {"O124": "H144 0.98, H151 1.17, Al110 1.89, Al103 2.11", "O128": "B155 1.52, Al109 1.90, Al100 2.11", "H144": "O124 0.98", "H151": "O124 1.17", "B155": "O166 1.46, O158 1.48, O174 1.49, O128 1.52", "O158": "C157 1.41, B155 1.48"}, "bader_charges_e": {"O124": -1.46, "O128": -1.56, "H144": 0.7, "H151": 0.65, "B155": 2.41, "O158": -1.37}, "gap_eV": {"r²SCAN+rVV10": 5.11, "HSE06-D3(BJ)": 5.74}, "dipole_e_Å": 0.75}, {"state": "the path's end", "is": "a minimum", "energy_eV": -1.07, "lengths_Å": {"H144–O158": 0.99, "B155–O128": 1.34, "O124–H144": 1.7, "H151–O124": 0.97, "B155–O158": 4.08, "O128–H151": 2.26}, "stiff_vibrations_per_cm": [1372, 1393, 1464, 1477, 2933, 3021, 3241, 3564], "bonded_neighbours_Å": {"O124": "H151 0.97, Al110 1.84, Al103 1.95", "O128": "B155 1.34, Al109 1.85, Al100 2.03", "H144": "O158 0.99", "H151": "O124 0.97", "B155": "O128 1.34, O166 1.39, O174 1.39", "O158": "H144 0.99, C157 1.42"}, "bader_charges_e": {"O124": -1.5, "O128": -1.62, "H144": 0.67, "H151": 0.67, "B155": 2.38, "O158": -1.24}, "gap_eV": {"r²SCAN+rVV10": 4.96, "HSE06-D3(BJ)": 5.55}, "dipole_e_Å": 0.95}, {"state": "the surface after the step", "is": "a minimum", "lengths_Å": {"B155–O128": 1.34, "H151–O124": 0.97, "O128–H151": 2.3}, "stiff_vibrations_per_cm": [1406, 3630], "bonded_neighbours_Å": {"O124": "H151 0.97, Al110 1.82, Al103 1.91", "O128": "B155 1.34, Al109 1.85, Al100 2.04", "H151": "O124 0.97", "B155": "O128 1.34, O166 1.39, O174 1.39"}, "bader_charges_e": {"O124": -1.52, "O128": -1.62, "H151": 0.67, "B155": 2.38}, "gap_eV": {"r²SCAN+rVV10": 4.81, "HSE06-D3(BJ)": 5.39}, "band_edges_from_the_vacuum_eV": {"r²SCAN+rVV10": {"highest_filled": -5.19, "lowest_empty": -0.38}, "HSE06-D3(BJ)": {"highest_filled": -5.95, "lowest_empty": -0.56}}, "dipole_e_Å": 1.13}, {"state": "the leaving gas", "is": "a molecule of C₂H₆O", "lengths_Å": {"H144–O158": 0.96}, "stiff_vibrations_per_cm": [1429, 1511, 2962, 2993, 3806], "bonded_neighbours_Å": {"H144": "O158 0.96", "O158": "H144 0.96, C157 1.43"}, "bader_charges_e": {"H144": 0.61, "O158": -1.18}, "homo_lumo_gap_eV": {"r²SCAN+rVV10": 6.29, "HSE06-D3(BJ)": 6.94}}]}, "structures": {"about": "Positions in Å of the reacting groups and the atoms that hold them, with the vacuum along +z. The slab is periodic in its plane, so two bonded atoms may be printed a cell apart. The minima and saddles are r²SCAN+rVV10's.", "the path's start": "Al100 1.73 5.21 11.30; Al103 5.39 8.30 11.41; Al109 3.60 3.09 11.70; Al110 2.69 7.78 11.74; O124 4.23 7.35 12.54; O128 3.35 4.64 12.82; H144 4.38 7.04 13.44; H151 4.13 5.21 12.61; B155 3.29 4.66 14.39; C156 6.02 6.80 15.84; C157 5.22 5.52 15.70; O158 4.14 5.75 14.82; H159 5.39 7.60 16.25; H160 6.87 6.65 16.52; H161 6.40 7.13 14.87; H162 4.85 5.20 16.69; H163 5.86 4.70 15.34; C164 3.88 1.38 16.14; C165 3.20 2.72 15.95; O166 3.76 3.36 14.81; H167 4.95 1.52 16.30; H168 3.46 0.85 16.99; H169 3.76 0.76 15.24; H170 2.12 2.59 15.81; H171 3.34 3.34 16.85; C172 0.76 6.79 15.79; C173 1.56 5.52 15.98; O174 1.90 4.95 14.72; H175 1.37 7.55 15.30; H176 0.42 7.18 16.75; H177 -0.12 6.59 15.16; H178 0.98 4.78 16.55; H179 2.47 5.73 16.55", "the saddle": "Al100 1.73 5.20 11.36; Al103 5.42 8.28 11.33; Al109 3.59 3.19 11.74; Al110 2.63 7.79 11.70; O124 4.17 7.09 12.55; O128 3.29 4.78 12.74; H144 4.31 7.10 13.52; H151 3.93 5.94 12.51; B155 3.25 4.76 14.25; C156 6.01 6.83 15.83; C157 5.16 5.59 15.68; O158 4.10 5.85 14.79; H159 5.41 7.66 16.21; H160 6.83 6.66 16.53; H161 6.43 7.12 14.86; H162 4.77 5.28 16.66; H163 5.77 4.74 15.33; C164 3.92 1.55 16.10; C165 3.20 2.86 15.87; O166 3.72 3.46 14.70; H167 4.99 1.72 16.23; H168 3.54 1.04 16.99; H169 3.80 0.88 15.24; H170 2.12 2.70 15.76; H171 3.34 3.52 16.74; C172 0.73 6.86 15.80; C173 1.55 5.59 15.95; O174 1.86 5.07 14.66; H175 1.32 7.64 15.31; H176 0.42 7.24 16.78; H177 -0.17 6.67 15.20; H178 0.98 4.84 16.51; H179 2.47 5.81 16.49", "the path's end": "Al100 1.76 5.19 11.38; Al103 5.40 8.31 11.40; Al109 3.59 3.11 11.70; Al110 2.69 7.77 11.72; O124 4.24 7.33 12.62; O128 3.16 4.59 12.72; H144 4.62 7.86 14.19; H151 4.51 6.40 12.57; B155 3.24 4.68 14.06; C156 7.16 8.46 15.85; C157 5.97 7.55 15.59; O158 4.88 8.28 15.04; H159 6.86 9.30 16.47; H160 7.96 7.92 16.36; H161 7.54 8.84 14.90; H162 5.65 7.09 16.54; H163 6.26 6.74 14.91; C164 5.01 2.31 16.14; C165 4.22 3.60 16.07; O166 4.30 4.10 14.73; H167 6.05 2.48 15.85; H168 4.99 1.91 17.16; H169 4.59 1.55 15.47; H170 3.17 3.43 16.34; H171 4.63 4.34 16.76; C172 1.67 7.39 15.87; C173 2.44 6.09 15.97; O174 2.23 5.35 14.75; H175 2.07 8.01 15.06; H176 1.78 7.95 16.80; H177 0.61 7.20 15.70; H178 2.08 5.48 16.81; H179 3.50 6.29 16.10"}, "run_times": ["search for the step's paths with the learned potential PET-MAD and D3(BJ) (179 atoms): 9,940 s on 16 vCPUs (AMD EPYC).", "first guesses at the step's saddles with the learned potential PET-MAD and D3(BJ) (179 atoms): 968 s on 16 vCPUs (AMD EPYC).", "searches for saddles and their ends with a learned potential, and not DFT, 3 runs (179 atoms): 29 to 402 s each on one shared H100.", "turning groups about their bonds, with no energies: 4 s on 4 vCPUs (AMD EPYC).", "relaxations with a learned potential, and not DFT, 2 runs (170 to 179 atoms): 52 to 56 s each on one shared H100.", "checks of the proposed structures with the learned potential PET-MAD and D3(BJ), 2 runs (179 atoms): 59 to 1,065 s each on 8 vCPUs (AMD EPYC).", "r²SCAN+rVV10 relaxation in VASP, with the learned potential PET-MAD choosing the steps, 12 runs (154 to 179 atoms): 384 to 1,374 s each on 32 vCPUs (AMD EPYC, Intel Xeon).", "r²SCAN+rVV10 single point in VASP, after a rough start in RPBE, 20 runs (154 to 179 atoms): 196 to 792 s each on 32 vCPUs (AMD EPYC, Intel Xeon).", "r²SCAN+rVV10 relaxation of a molecule in VASP, with the learned potential PET-MAD choosing the steps, 4 runs (9 to 25 atoms): 122 to 3,086 s each on 8 vCPUs (Intel Xeon).", "r²SCAN+rVV10 single point of a molecule in VASP, after a rough start in RPBE, 4 runs (9 to 25 atoms): 102 to 277 s each on 8 vCPUs (AMD EPYC, Intel Xeon).", "r²SCAN+rVV10 search for saddles and their ends in VASP, with the learned potential PET-MAD choosing the steps, 4 runs (179 atoms): 3,942 to 13,504 s each on 32 vCPUs (AMD EPYC, Intel Xeon).", "search for the lowest product with the learned potential PET-MAD and D3(BJ) (179 atoms): 813 s on 16 vCPUs (Intel Xeon).", "relaxations with the learned potential PET-MAD and D3(BJ) (170 atoms): 278 s on 16 vCPUs (AMD EPYC).", "rev-vdW-DF2 single point in VASP, after a rough start in RPBE, 10 runs (154 to 179 atoms): 243 to 549 s each on 16 vCPUs (AMD EPYC, Intel Xeon).", "RPBE single point in VASP, after a rough start in RPBE, 10 runs (154 to 179 atoms): 199 to 365 s each on 16 vCPUs (AMD EPYC, Intel Xeon).", "HSE06-D3(BJ) single point in VASP, after a rough start in RPBE, 10 runs (154 to 179 atoms): 464 to 1,242 s each on 32 vCPUs (AMD EPYC, Intel Xeon).", "rev-vdW-DF2 single point of a molecule in VASP, after a rough start in RPBE, 2 runs (9 to 25 atoms): 49 to 137 s each on 8 vCPUs (AMD EPYC, Intel Xeon).", "RPBE single point of a molecule in VASP, after a rough start in RPBE, 2 runs (9 to 25 atoms): 28 to 67 s each on 8 vCPUs (AMD EPYC, Intel Xeon).", "HSE06-D3(BJ) single point of a molecule in VASP, after a rough start in RPBE, 2 runs (9 to 25 atoms): 37 to 106 s each on 8 vCPUs (AMD EPYC).", "r²SCAN+rVV10 force constants by finite differences in VASP, 11 runs (154 to 179 atoms): 4,406 to 13,361 s each on 32 vCPUs (AMD EPYC, Intel Xeon).", "r²SCAN+rVV10 force constants by finite differences in VASP, 3 runs (9 to 25 atoms): 1,113 to 4,190 s each on 8 vCPUs (AMD EPYC, Intel Xeon)."]}